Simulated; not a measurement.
{"property": "binding energies and charge levels of a defect pair", "host": "4H-SiC", "formula": "SiC", "space_group": "P6_3mc", "defect": "Ge on a site of Si next to a vacancy of Si", "symbol": "Ge_Si–v_Si", "method": "The defects' values and the gaps are calculated by DFT, and not measured. The main ones are the hybrid HSE06's, with r²SCAN's beside them where those were obtained. The program is the DFT code (and for some runs version 0.2.0), a plane-wave PAW code, at 420 eV, with one mean-value k-point in each supercell. In every functional the cell is held at r²SCAN's lattice, and the host's sites and the distances between them are r²SCAN's. At each charge r²SCAN relaxed many starts in the small cell (sites, bonds made or broken, spins and random moves), and the best of those in the main cell. HSE06 then relaxed the best few at the charges that might be stable, with further starts where a carrier might settle on one atom. In the main cell the lowest states' energies add r²SCAN's change from that k-point to a 2×2×2 mesh. Charged cells have Kumagai and Oba's correction (Phys. Rev. B 89, 195205), by our own code, with the static permittivity. Band edges are the perfect crystal's in the same functional, a hybrid's from a coarse mesh plus r²SCAN's change to a fine one, and they aren't shifted to the measured gap. As a check of the size, r²SCAN's lowest structures were relaxed again in the large cell. There is no spin–orbit coupling, dispersion term or vibrational energy. Each run's spin is collinear and fixed. Open shells with no net spin were tried only on dangling bonds in a covalent crystal, or where some moments had turned over by themselves. Holes on separate anions were mostly tried only with parallel spins, so their net spin is undecided.", "known_error": "Against 60 measured levels of pairs, most of them in Si and none a deep one in an oxide, this method's HSE06 missed by 0.09 eV on average and by at most 0.42, so close levels or spins may be in the wrong order, and 14 of the 60 came out metastable or at or beyond a band's edge. Against 18 measured binding energies HSE06 missed by 0.21 eV on average and by at most 0.74, nearly always binding too strongly. Other functionals' values weren't checked against measurements. Levels in wide-gap oxides and nitrides are probably less sure, since they move with the share of exact exchange. The large cell moved about 95% of r²SCAN's levels and bindings by 0.09 eV or less, though it tends to move a layered host's further. Searching 61 defects again, with three times the random moves, found a lower state in HSE06 for 5 of them, by 0.2 to 0.5 eV, and at 7 of 183 stable charges.", "definitions": "The two parts are nearest neighbours of their kinds of site, and an interstitial lies beside its partner or on an atom beside it. A binding energy is the separate parts' energy less the pair's, so it's positive where they attract. At a fixed charge the parts share it in the cheapest way that their counted states allow, which may leave a hole (h⁺) or an electron (e⁻) to the crystal. At a given Fermi level each has its own stable charge, and electrons come and go at that level. A neutral defect is the lowest of its neutral state and its charged ones with their carriers given to the crystal, at the band's edge or self-trapped. Each charge has the lowest sites, shape and spin that were found for it, so a level may join states on unlike sites. Levels are thermodynamic. Stable charges, structures and unlabelled values are HSE06's. A level at or just beyond an edge is of a localised state, and may lie inside the real gap, above all where HSE06's is too narrow. Another functional's values are for the same charges, from its own valence band, and may lie outside its own gap. They're left out where no such state was obtained in it, or its lowest isn't counted. A state isn't counted if a carrier has over 30% of its weight spread on the far half of the atoms, so shallow, hydrogen-like levels are missing, and such a donor or acceptor shows as charged across the gap. Nor is one in which the host breaks down at an extreme charge, by joining its anions with more holes than the parts bring or by further atoms leaving their sites, though most that have a milder charge's shape do count, as do most pairs with v_O at +2. Such states weren't searched in full. A state's energy is its cell's less the perfect cell's, with its electrons exchanged at the valence band's top and no reservoir for its atoms. Its nearest atoms are in Å from its middle. An atom's moment is the spin in its share of the cell, which can be a neighbour's dangling bond's. A small v is a vacancy.", "notes_with_values_in_HSE06_unless_they_name_another_method": ["Some of these results are doubtful; see the notes after them."], "band_gap_eV": {"HSE06": 3.14, "r2SCAN": 2.6}, "binding_energies": {"at_fixed_charge": [{"reaction": "Ge_Si(0) + v_Si(0) → Ge_Si–v_Si(0)", "binding_eV": {"HSE06": -0.03, "r2SCAN": -0.03, "r2SCAN_in_the_large_cell": -0.03}}, {"reaction": "Ge_Si(0) + v_Si(-1) → Ge_Si–v_Si(-1)", "binding_eV": {"HSE06": -0.05, "r2SCAN": -0.05, "r2SCAN_in_the_large_cell": -0.05}}, {"reaction": "Ge_Si(0) + v_Si(-2) → Ge_Si–v_Si(-2)", "binding_eV": {"HSE06": -0.03, "r2SCAN": -0.04, "r2SCAN_in_the_large_cell": -0.05}}, {"reaction": "Ge_Si(0) + v_Si(-3) → Ge_Si–v_Si(-3)", "binding_eV": {"HSE06": -0.07, "r2SCAN": -0.07, "r2SCAN_in_the_large_cell": -0.02}}], "by_fermi_level_in_HSE06": [{"fermi_level": "the valence band's top", "reaction": "Ge_Si(0) + v_Si(0) → Ge_Si–v_Si(0)", "doubt": "Undecided, since in HSE06 it would move by -0.7 eV with the rearranged states that aren't counted.", "binding_eV": {"HSE06": -0.03}}, {"fermi_level": "mid-gap", "reaction": "Ge_Si(0) + v_Si(-1) → Ge_Si–v_Si(-1)", "binding_eV": {"HSE06": -0.05}}, {"fermi_level": "the conduction band's bottom", "reaction": "Ge_Si(0) + v_Si(-4) → Ge_Si–v_Si(-3) + e⁻", "binding_eV": {"HSE06": -0.09}}], "between_neutral_defects_in_HSE06": {"binding_eV": {"HSE06": -0.03}, "with_their_carriers_in_the_crystal": []}}, "stable_charges_in_HSE06": [0, -1, -2, -3], "charge_transition_levels": [{"transition": "(0/-1)", "above_valence_band_eV": {"HSE06": 1.31, "r2SCAN": 0.92, "r2SCAN_in_the_large_cell": 0.92}, "below_conduction_band_in_HSE06_eV": 1.83}, {"transition": "(-1/-2)", "above_valence_band_eV": {"HSE06": 2.41, "r2SCAN": 2.01, "r2SCAN_in_the_large_cell": 2.03}, "below_conduction_band_in_HSE06_eV": 0.73}, {"transition": "(-2/-3)", "above_valence_band_eV": {"HSE06": 2.72, "r2SCAN": 2.38, "r2SCAN_in_the_large_cell": 2.32}, "below_conduction_band_in_HSE06_eV": 0.42}], "levels_at_or_just_beyond_an_edge_in_HSE06": [{"transition": "(+1/0)", "above_valence_band_eV": {"HSE06": 0.01, "r2SCAN": -0.15}, "below_conduction_band_in_HSE06_eV": 3.13}, {"transition": "(-3/-4)", "above_valence_band_eV": {"HSE06": 3.14, "r2SCAN": 2.8, "r2SCAN_in_the_large_cell": 2.78}, "below_conduction_band_in_HSE06_eV": 0.0}], "parts_alone": {"Ge_Si": {"stable_charges_in_HSE06": [0], "charge_transition_levels": []}, "v_Si": {"stable_charges_in_HSE06": [0, -1, -2, -3, -4], "charge_transition_levels": [{"transition": "(0/-1)", "above_valence_band_eV": {"HSE06": 1.3, "r2SCAN": 0.9, "r2SCAN_in_the_large_cell": 0.9}, "below_conduction_band_in_HSE06_eV": 1.84}, {"transition": "(-1/-2)", "above_valence_band_eV": {"HSE06": 2.42, "r2SCAN": 2.03, "r2SCAN_in_the_large_cell": 2.03}, "below_conduction_band_in_HSE06_eV": 0.72}, {"transition": "(-2/-3)", "above_valence_band_eV": {"HSE06": 2.69, "r2SCAN": 2.34, "r2SCAN_in_the_large_cell": 2.35}, "below_conduction_band_in_HSE06_eV": 0.45}, {"transition": "(-3/-4)", "above_valence_band_eV": {"HSE06": 3.11, "r2SCAN": 2.77, "r2SCAN_in_the_large_cell": 2.73}, "below_conduction_band_in_HSE06_eV": 0.03}], "levels_at_or_just_beyond_an_edge_in_HSE06": [{"transition": "(+1/0)", "above_valence_band_eV": {"HSE06": 0.0, "r2SCAN": -0.17}, "below_conduction_band_in_HSE06_eV": 3.14}]}}, "states": [{"method": "HSE06, with r²SCAN's change to the finer mesh in its energy", "charge": 2, "stable_for_fermi_levels_eV": null, "net_spin_μB": 0, "structure": "One Ge lies on a 4-fold site of Si, with 4 C at 1.93 to 1.98 Å. A 4-fold site of Si is empty, 3.08 Å from the Ge.", "energy_eV": {"HSE06": -3013.456}, "of_which_Kumagai_Oba_correction_eV": 0.409}, {"method": "HSE06, with r²SCAN's change to the finer mesh in its energy", "charge": 1, "stable_for_fermi_levels_eV": null, "net_spin_μB": 1, "structure": "One Ge lies on a 4-fold site of Si, with 4 C at 1.92 to 1.98 Å. A 4-fold site of Si is empty, 3.08 Å from the Ge. Its largest moments, in μB, are 0.70 on C, 0.66 on C, -0.41 on C and -0.34 on C. With opposed moments it may be a broken-symmetry stand-in, in which case the true spin state and the gaps to other spins may differ.", "energy_eV": {"HSE06": -3013.731}, "of_which_Kumagai_Oba_correction_eV": 0.057}, {"method": "HSE06, with r²SCAN's change to the finer mesh in its energy", "charge": 0, "stable_for_fermi_levels_eV": [0.01, 1.31], "net_spin_μB": 0, "structure": "One Ge lies on a 4-fold site of Si, with 4 C at 1.92 to 1.97 Å. A 4-fold site of Si is empty, 3.07 Å from the Ge. Its largest moments, in μB, are 0.71 on C, -0.70 on C, -0.69 on C and 0.68 on C. With opposed moments it may be a broken-symmetry stand-in, in which case the true spin state and the gaps to other spins may differ.", "energy_eV": {"HSE06": -3013.725}, "of_which_Kumagai_Oba_correction_eV": 0, "nearest_atoms": ["Ge -1.53 0.00 0.01", "C -0.09 -1.03 -0.72", "C -1.54 1.83 -0.66", "C -1.55 -0.01 1.96", "C -3.14 -0.92 -0.66", "C 3.22 -0.99 -0.71", "C 1.54 1.97 -0.70", "C 1.52 0.00 2.09"], "next_state_found": {"method": "HSE06, with r²SCAN's change to the finer mesh in its energy", "higher_by_eV": {"HSE06": 0.07}, "net_spin_μB": 2, "structure": "One Ge lies on a 4-fold site of Si, with 4 C at 1.92 to 1.97 Å. A 4-fold site of Si is empty, 3.07 Å from the Ge. Its largest moments, in μB, are 0.73 on C, 0.73 on C, 0.72 on C and -0.63 on C. With opposed moments it may be a broken-symmetry stand-in, in which case the true spin state and the gaps to other spins may differ."}}, {"method": "HSE06, with r²SCAN's change to the finer mesh in its energy", "charge": -1, "stable_for_fermi_levels_eV": [1.31, 2.41], "net_spin_μB": 3, "structure": "One Ge lies on a 4-fold site of Si, with 4 C at 1.90 to 1.98 Å. A 4-fold site of Si is empty, 3.05 Å from the Ge. Its largest moments, in μB, are 0.62 on C, 0.60 on C, 0.59 on C and 0.58 on C.", "energy_eV": {"HSE06": -3012.413}, "of_which_Kumagai_Oba_correction_eV": 0.254, "nearest_atoms": ["Ge -1.52 0.00 0.00", "C -0.07 -1.00 -0.71", "C -1.55 1.84 -0.66", "C -1.55 0.00 1.96", "C -3.15 -0.92 -0.65", "C 3.19 -0.96 -0.68", "C 1.52 1.93 -0.68", "C 1.52 0.00 2.06"], "next_state_found": {"method": "HSE06, with r²SCAN's change to the finer mesh in its energy", "higher_by_eV": {"HSE06": 0.02}, "net_spin_μB": 3, "structure": "One Ge lies on a 4-fold site of Si, with 4 C at 1.90 to 1.98 Å. A 4-fold site of Si is empty, 3.06 Å from the Ge. Its largest moments, in μB, are 0.62 on C, 0.60 on C, 0.60 on C and 0.59 on C."}}, {"method": "HSE06, with r²SCAN's change to the finer mesh in its energy", "charge": -2, "stable_for_fermi_levels_eV": [2.41, 2.72], "net_spin_μB": 2, "structure": "One Ge lies on a 4-fold site of Si, with 4 C at 1.90 to 1.98 Å. A 4-fold site of Si is empty, 3.04 Å from the Ge. Its largest moments, in μB, are 0.60 on C, 0.59 on C and 0.38 on C.", "energy_eV": {"HSE06": -3010.008}, "of_which_Kumagai_Oba_correction_eV": 0.813, "nearest_atoms": ["Ge -0.76 -1.31 0.01", "C 0.83 -0.59 -0.73", "C -0.78 -1.35 1.96", "C -2.37 -0.43 -0.66", "C -0.78 -3.18 -0.64", "C 2.43 2.27 -0.71", "C 0.75 1.31 2.05", "C -0.93 2.29 -0.71"], "next_state_found": {"method": "HSE06, with r²SCAN's change to the finer mesh in its energy", "higher_by_eV": {"HSE06": 0.05}, "net_spin_μB": 0, "structure": "One Ge lies on a 4-fold site of Si, with 4 C at 1.91 to 1.97 Å. A 4-fold site of Si is empty, 3.06 Å from the Ge. Its largest moments, in μB, are 0.69 on C and -0.69 on C. With opposed moments it may be a broken-symmetry stand-in, in which case the true spin state and the gaps to other spins may differ."}}, {"method": "HSE06, with r²SCAN's change to the finer mesh in its energy", "charge": -3, "stable_for_fermi_levels_eV": [2.72, 3.14], "net_spin_μB": 1, "structure": "One Ge lies on a 4-fold site of Si, with 4 C at 1.90 to 1.98 Å. A 4-fold site of Si is empty, 3.04 Å from the Ge. Its largest moments, in μB, are 0.69 on C.", "energy_eV": {"HSE06": -3007.285}, "of_which_Kumagai_Oba_correction_eV": 1.762, "nearest_atoms": ["Ge -0.77 -1.31 0.01", "C 0.83 -0.61 -0.73", "C -2.37 -0.43 -0.66", "C -0.77 -1.35 1.96", "C -0.77 -3.18 -0.64", "C 0.77 1.30 2.06", "C -0.93 2.27 -0.71", "C 2.47 2.27 -0.71"], "next_state_found": {"method": "HSE06, with r²SCAN's change to the finer mesh in its energy", "higher_by_eV": {"HSE06": 0.05}, "net_spin_μB": 1, "structure": "One Ge lies on a 4-fold site of Si, with 4 C at 1.86 to 2.00 Å. A 4-fold site of Si is empty, 3.03 Å from the Ge. Its largest moments, in μB, are 0.67 on C."}}, {"method": "HSE06, with r²SCAN's change to the finer mesh in its energy", "charge": -4, "stable_for_fermi_levels_eV": null, "net_spin_μB": 0, "structure": "One Ge lies on a 4-fold site of Si, with 4 C at 1.85 to 2.01 Å. A 4-fold site of Si is empty, 3.02 Å from the Ge.", "energy_eV": {"HSE06": -3004.144}, "of_which_Kumagai_Oba_correction_eV": 2.958}], "search": {"charges_tried": [-6, -5, -4, -3, -2, -1, 0, 1, 2, 3, 4], "r2SCAN_relaxations_in_the_small_cell": 622, "r2SCAN_relaxations_in_the_main_cell": 101, "HSE06_relaxations": 27}, "host_crystal": {"lattice": "relaxed in r²SCAN", "primitive_cell_Å": ["3.0775 0.0000 0.0000", "-1.5388 2.6652 0.0000", "0.0000 0.0000 10.0765"], "atoms_Å": ["Si 0.0000 0.0000 10.0762", "Si 0.0000 0.0000 5.0380", "Si 0.0000 1.7768 2.5194", "Si 1.5388 0.8884 7.5577", "C 0.0000 0.0000 1.8885", "C 0.0000 0.0000 6.9268", "C 0.0000 1.7768 4.4143", "C 1.5388 0.8884 9.4526"], "static_permittivity_in_r2SCAN_xx_yy_zz": [9.7, 9.7, 10.4], "supercells": {"small": {"atoms": 96, "nearest_image_Å": 10.7}, "main": {"atoms": 160, "nearest_image_Å": 12.3, "matrix": [[0, 4, 0], [2, -1, -1], [-5, -2, 0]], "k_point": [0.188, 0.145, 0.25]}, "large": {"atoms": 320, "nearest_image_Å": 15.9}}}, "notes_on_the_results": {"notes_with_values_in_HSE06_unless_they_name_another_method": ["Ge_Si–v_Si(+1) is metastable: in r²SCAN the same atoms are 2.56 eV lower as another defect, which isn't counted and wasn't itself searched. There: One C lies 0.45 Å from a 4-fold site of Si, with 3 C at 1.58 to 1.59 Å. One Ge lies on a 4-fold site of Si, with 3 C at 1.95 to 1.98 Å. A 4-fold site of C is empty, 2.34 Å from the C and 1.76 Å from the Ge. Those two atoms are 3.41 Å apart. Its largest moments, in μB, are 0.61 on C.", "Ge_Si–v_Si(0) is metastable: in r²SCAN the same atoms are 0.30 eV lower as another defect, which isn't counted and wasn't itself searched. There: One C lies 0.42 Å from a 4-fold site of Si, with 3 C at 1.56 to 1.60 Å. One Ge lies on a 4-fold site of Si, with 3 C at 1.97 to 2.05 Å. A 4-fold site of C is empty, 2.30 Å from the C and 1.73 Å from the Ge. Those two atoms are 3.39 Å apart.", "Ge_Si–v_Si(0) has another spin within 0.1 eV, so its spin is undecided.", "Ge_Si–v_Si(-2) has another spin within 0.1 eV, so its spin is undecided.", "Ge_Si–v_Si(-4) has a charge correction of 3.0 eV, so its energy is less sure.", "In r²SCAN, at some Fermi levels, the atoms of Ge_Si–v_Si are lower as another defect of charge +2, which isn't counted. There: One C lies 0.48 Å from a 4-fold site of Si, with 3 C at 1.53 to 1.54 Å. One Ge lies on a 4-fold site of Si, with 3 C at 1.95 to 1.97 Å. A 4-fold site of C is empty, 2.37 Å from the C and 1.78 Å from the Ge. Those two atoms are 3.45 Å apart.", "v_Si(+1) is metastable: in r²SCAN the same atoms are 1.97 eV lower as another defect, which isn't counted and wasn't itself searched. There: One C lies 0.46 Å from a 4-fold site of Si, with 3 C at 1.57 to 1.58 Å. A 4-fold site of C is empty, 2.35 Å from the C. Its largest moments, in μB, are 0.59 on C.", "v_Si(0) has another spin within 0.1 eV, so its spin is undecided.", "v_Si(-4) has a charge correction of 3.2 eV, so its energy is less sure.", "In r²SCAN, at some Fermi levels, the atoms of v_Si are lower as another defect of charge +2, which isn't counted. There: One C lies 0.48 Å from a 4-fold site of Si, with 3 C at 1.53 to 1.54 Å. A 4-fold site of C is empty, 2.36 Å from the C.", "v_Si(+3) has a state in which atoms of the host have joined or left their sites to take the further holes, which isn't counted. It would lie under the less positive charges for a Fermi level below 0.23 eV."]}, "run_times": ["search of many r²SCAN relaxations, four at a time, in the small cell, 15 runs (95 to 96 atoms): 461 to 1,639 s each on 16 vCPUs (AMD EPYC).", "r²SCAN relaxation, in the main cell, 102 runs: 26 to 177 s each on 8 vCPUs (AMD EPYC).", "HSE06 band edges, in the primitive cell (8 atoms): 8 s on 32 vCPUs (AMD EPYC).", "r²SCAN band edges, in the primitive cell, 2 runs (8 atoms): 6 to 10 s each on 32 vCPUs (AMD EPYC).", "HSE06 relaxation, in the main cell, 28 runs: 5 to 15 s each on one H100.", "r²SCAN single point, in the main cell on 2×2×2 k-points, 44 runs: 23 to 113 s each on 16 vCPUs (AMD EPYC).", "r²SCAN single point, in the main cell, 21 runs: 24 to 117 s each on 8 vCPUs (AMD EPYC, Intel Xeon).", "r²SCAN relaxation, in the large cell: 31 s on 32 vCPUs (AMD EPYC).", "r²SCAN relaxation, in the large cell, 6 runs: 5 to 7 s each on one H100."]}